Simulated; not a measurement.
{"formula": "TlNdMo2O8", "space_group": "P4/nnc", "property": "band gap", "method": {"name": "HSE06, without phonons or spin–orbit coupling, but for the values that name the coupling", "program": "our DFT code"}, "notes": ["HSE06's band edges were sought on its k-mesh, at points where the ground state's bands lie at or near their edges, and where its own levels pointed to a narrower gap. So a place that symmetry doesn't fix is usually taken from those bands, and is only rough.", "Real 4f levels can lie within the gap, and absorb light below it.", "Coordinates of k are in the reciprocal axes of the conventional cell.", "The remaining notes are on the crystal's structure and ground state.", "Nd is calculated as trivalent, with its 4f electrons held in the core, so their moment and levels are left out. Its PAW file is pslibrary's, regenerated with an added f projector that was set by agreement with VASP.", "The ground state's values with spin–orbit coupling are our DFT code's without it, plus the changes that VASP finds in r²SCAN, since our DFT code can't add it with our PAW files that hold 4f electrons in the core."], "values": {"band_gap_eV": 4.6, "gap_type": "indirect, but nearly direct", "valence_top_at": "A", "conduction_bottom_at": "near k = (0.5, 0.5, 0.25)", "least_direct_gap_eV": 4.62, "least_direct_gap_at": "near k = (0.5, 0.5, 0.25)", "band_gap_with_spin_orbit_eV": 4.55, "least_direct_gap_with_spin_orbit_eV": 4.57}, "structure": {"origin_choice": 2, "cell": {"a": 6.291, "c": 9.58}, "sites": [["Tl", "2a", 0.25, 0.25, 0.25], ["Nd", "2b", 0.25, 0.25, 0.75], ["Mo", "4d", 0.25, 0.75, 0], ["O", "16k", 0.0569, 0.6341, 0.1107]], "relaxed_in": "r²SCAN", "starting_structure": "a calculated one from the Materials Project"}, "ground_state": {"method": "r²SCAN", "program": "our DFT code", "energy_above_hull_meV_per_atom": 0, "band_gap_eV": 3.8, "band_gap_with_spin_orbit_eV": 3.75, "magnetic_order_without_4f_moments": "none"}, "notes_on_the_results": {"notes": ["At their nearest, the two edges' k-points lie 0.16 Å⁻¹ apart.", "The gap with spin–orbit coupling is HSE06's, less the 0.05 eV that the coupling takes from the gap in VASP's r²SCAN on this structure. That is only an estimate. The least direct gap with it is estimated in the same way. The coupling can't be added in our DFT code, since our PAW files with 4f electrons in the core are only scalar-relativistic."], "on_the_method": {"known_error": "In our tests on 35 oxides of early transition metals to which it gave over 4 eV, HSE06's gap was always wider than the measured one, mostly an edge of absorption, by 1.0 eV on average."}}, "run_times": {"this_property": ["Our DFT code, HSE06 single point with band energies (24 atoms, 18 k-points, bands at 6 k-points): 1.9 min on 16 vCPUs (AMD EPYC)."]}}